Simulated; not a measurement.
{"formula": "MgRhIr2", "space_group": "Imm2", "property": "phonon-limited electrical resistivity", "method": {"name": "Harmonic phonons and their coupling to the electrons by linear response in PBEsol, with spin–orbit coupling, and then the Boltzmann equation, whose result our own script scales to the converged plasma energy", "program": "dft", "known_error": "In our tests on 16 heavy metals it gave 0.6 to 1.3 times the measured resistivities, and typically 0.85 times."}, "notes": ["Rh and Ir are ordered here on sites with like surroundings, over which a real sample may mix them at random. The resistivity is the ordered model's. Scattering by disorder is left out, and can far outweigh the phonons', so the disordered alloy's may be many times higher.", "The mesh of phonons stands for a supercell 12 Å wide. The electrons' smearing of 0.4 eV, with which the phonons were calculated, can hide a weak charge-density wave. For the sums over the Fermi surface, the phonons and their coupling were interpolated onto a much denser mesh.", "The resistivity that is given without an axis is the inverse of the conductivity's mean over directions, the mean free path is a mean too, and the plasma energy a root mean square.", "In our tests on 19 superconductors, which were without spin–orbit coupling, λ in PBEsol missed the value inferred from experiment by a factor of 1.4 on average.", "It's in PBEsol since we don't run r²SCAN's linear response with spin–orbit coupling."], "caution": "Some of these results are doubtful; see the notes after them.", "structure": {"cell": {"a": 2.747, "b": 8.792, "c": 4.731}, "sites": [["Mg", "2a", 0, 0, 0], ["Rh", "2b", 0, 0.5, 0.0148], ["Ir", "4d", 0, 0.2453, 0.3312]], "relaxed_in": "r²SCAN", "starting_structure": "a calculated one, made by putting other elements into a structure from the Materials Project or the Crystallography Open Database and relaxing it with the learned potential PET-OMat"}, "values": {"resistivity_300K_microohm_cm": 12, "resistivity_by_axis_300K_microohm_cm": {"a": 8.0, "b": 22, "c": 15}, "resistivity_rise_300K_percent_per_K": 0.36, "resistivity_77K_microohm_cm": 1.9, "resistivity_of_8nm_wire_along_best_of_three_axes_300K_microohm_cm": 12, "current_weighted_mean_free_path_300K_nm": 9.1, "drude_lifetime_300K_fs": 15, "electronic_thermal_conductivity_by_wiedemann_franz_300K_W_per_m_K": 59, "plasma_energy_eV": 5.1, "plasma_energy_by_axis_eV": {"a": 6.6, "b": 3.5, "c": 4.9}, "root_mean_square_fermi_speed_1e6_m_per_s": 0.53, "states_of_both_spins_at_fermi_level_per_eV_per_atom": 0.52, "electron_phonon_coupling_lambda": 0.26, "transport_electron_phonon_coupling": 0.31, "phonon_energy_below_which_half_of_the_transport_coupling_lies_meV": 18, "phonon_energy_below_which_half_of_the_resistivity_at_77K_lies_meV": 16}, "ground_state": {"method": "r²SCAN", "program": "dft", "energy_above_hull_meV_per_atom": 0, "magnetic_order": "none"}, "notes_on_the_results": {"notes": ["The values aren't for the structure given, but for the one to which it relaxes again in PBEsol without spin–orbit coupling, where its volume is 1.1% smaller.", "In μΩ cm, the resistivity is 1207 times the transport coupling, λ_tr, over the square of the plasma energy in eV, times 0.96 for how fully 300 K excites the phonons, and times 0.93 for the rest: the current favours the states that scatter least, and the bands change within kT of the Fermi level. The rise with temperature and the value at 77 K are by Ziman's formula, which at 77 K lay 10 to 80% above the full Boltzmann equation in our tests.", "The wire is a square one along a, the best of three directions at right angles, whose walls scatter every electron diffusely. Wires in other directions may differ: in our two tests on cubic metals, they gave up to 7% more in NiAl, and about twice as much in ReO₃.", "The mean free path isn't scaled to the converged plasma energy, and its convergence with the mesh for the Fermi surface wasn't checked. With an eighth of the points on the mesh for the Fermi surface, the resistivity comes out within 1%, and the wire's differs by under 1%. The full mesh's density of states is within 3% of the converged one. The phonons' own mesh wasn't refined. At q = (0, 0.5, 0.5) and q = (0.5, 0, 0.5) in the reciprocal axes of the cell that is given, where a distortion would double the primitive cell, the phonons are merely interpolated, so an instability there could be missed."]}, "run_times": {"this_property": ["PBEsol single point (4 atoms, 160 k-points): 6 s on 4 vCPUs (Intel Xeon).", "PBEsol relaxation (4 atoms, 648 k-points, 6 steps): 22 s on 4 vCPUs (Intel Xeon).", "PBEsol relaxation (4 atoms, 3,888 k-points, 5 steps): 20 s on 16 vCPUs (Intel Xeon).", "PBEsol+SOC DFPT electron–phonon coupling with its ground state, Boltzmann resistivity and Eliashberg equations (4 atoms, 972 k-points, 36-point q-mesh, 18,432-point fine k- and q-mesh): 61 min on 60 vCPUs (Intel Xeon).", "Together these used 61 vCPU-hours."]}}